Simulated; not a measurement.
{"material": "amorphous SiO₂/largely crystalline HfO₂ with an oxide layer of 50% Lu and 50% Ti", "family": "dipole layers between amorphous silica and largely crystalline hafnia", "design": {"dopant": "Lu", "codopant": "Ti", "share": 50}, "added_cations_1e14_per_cm2": {"Lu": 3.63, "Ti": 3.63}, "method": "Learned potentials made this structure. NEP89 quenched the two films, and PET-MAD relaxed them, and then, with every mass set to 25 u, melted the middle of the stack at 5000 K, held it at 3200 K for 4.5 ps, cooled it to 1400 K in 9 ps and then to 100 K, and relaxed it. r²SCAN at 500 eV (PAW, Γ point, dipole correction) then relaxed it for up to 12 steps, towards 0.12 eV/Å. Atoms tagged 0 stayed where the potentials put them, and those tagged 2 moved as one body. The undoped stacks' and crystalline oxides' values were calculated beforehand in the DFT code, with the same PAW files. A threshold shift is the vacuum step of a blank, which is the same stack with a layer of HfO₂, less this stack's.", "check_against_measurements": "This method missed its check: for six elements, differences between mean shifts were 0.32 V off, where 0.25 was allowed and predicting no change gives 0.44. That supports a large change's direction, and not its size. The other quantities are unchecked. No measured shift was compared for Lu. Measured with Ti alone, in other stacks: about +0.25 V for 1 nm of its oxide (Maeng et al., Applied Physics Letters 96, 082905, 2010).", "limits": "There is no silicon channel, gate metal or fixed charge, and the layer was put at the interface by hand. The potentials have no explicit long-range electrostatics. PET-MAD's energies favour large dipoles more than r²SCAN's do, so it probably exaggerates differences between layers. The slab's free faces can set its gap. The melt's height is fixed by an assumed volume for each oxide, which the added thickness mostly repeats.", "note": "This is one small glass. Its step scatters from glass to glass by 0.6 to 1.2 V, depending on the layer, so only the mean of many is a prediction. A state's shares are as the DFT code divides it among the atoms, and another division would give other shares.", "zero_of_the_shifts": "The blank only adds HfO₂ to HfO₂, which should shift nothing, yet its vacuum step lies 0.26 ± 0.05 V from that of the stack with no layer, for an unknown cause. So the zero of these shifts is unsure by about that much, and those from the blank were mostly more negative than the measured ones. This layer's mean shift is negative from the blank and positive from the stack with no layer, so the calculation doesn't show which way it moves a threshold.", "threshold_shift_of_all_cells_V": {"mean": -0.128, "standard_error": 0.069, "cells": 127, "mean_from_the_stack_with_no_layer": 0.135}, "r2SCAN": {"vacuum_step_hafnia_less_silica_eV": -1.691, "slab_gap_eV": 2.977, "highest_filled_state_shares": {"Si": 0.01, "O": 0.91, "Hf": 0.02, "Ti": 0.01, "Lu": 0.05}, "lowest_empty_state_shares": {"Si": 0.02, "O": 0.2, "Hf": 0.01, "Ti": 0.77, "Lu": 0.01}, "threshold_shift_V": 0.84, "largest_force_left_eV_per_angstrom": 0.126, "dopants": {"Lu": {"effective_coordination_number": 6.29, "oxygen_bond_angstrom": 2.285, "share_of_its_oxygens_on_Si": 0.36, "share_of_its_oxygens_on_Hf": 0.59}, "Ti": {"effective_coordination_number": 5.02, "oxygen_bond_angstrom": 1.941, "share_of_its_oxygens_on_Si": 0.21, "share_of_its_oxygens_on_Hf": 0.68}}, "Si_O_Si_bridges": 41, "oxygens_on_one_Si": 14, "O_O_bonds": 0}, "structure_from_the_learned_potentials": {"cell_angstrom": [10.5, 10.5, 29.0], "elements": "Si O Si O O O O O O Si O O O O Si Si O Si O Si O O O O Si O Si Si O O Si O O Si Si Si O O O Si O Si O O O Si Si Si Si O O O O O O O O O O O Si Si O O Si O O Si O O O O O O O Hf Hf O O Hf O O O Hf O O Hf O Hf O O Hf O Hf O O Hf Hf O O Hf O O Hf O O O O Hf Hf Hf O O O O O Hf O Hf O O O O O O O O Hf Hf O O O Hf Hf Hf O O O O O O Hf Hf O Ti O O O Lu O O O Lu O Ti Lu Lu O O O O O O Ti O Ti", "tags": "0001010000110101000111100111100111110110010100100001100100011101111000111121211111212121212121111122121121212222111221222221121112212212122212221111111111111111111111", "positions_angstrom": [[9.522, 5.212, 6.487], [1.116, 10.161, 7.697], [8.882, 2.516, 6.48], [8.844, 10.231, 13.442], [2.77, 6.05, 5.654], [1.318, 7.429, 12.527], [8.828, 3.955, 5.703], [6.67, 3.954, 9.053], [2.35, 8.626, 5.772], [1.227, 9.735, 6.108], [9.644, 7.064, 17.613], [8.105, 7.092, 15.524], [7.623, 1.512, 6.213], [4.264, 8.494, 9.932], [9.323, 7.994, 6.426], [3.214, 4.537, 9.236], [2.025, 3.406, 5.392], [4.542, 7.228, 8.937], [2.175, 1.933, 7.443], [2.892, 9.324, 10.209], [8.422, 0.772, 10.826], [0.146, 1.114, 9.328], [2.038, 5.702, 14.061], [5.944, 7.46, 8.119], [6.15, 8.318, 6.739], [4.136, 1.024, 13.262], [8.249, 6.251, 14.079], [0.078, 8.028, 9.408], [2.824, 0.346, 9.567], [8.635, 5.38, 7.854], [1.447, 2.0, 5.985], [4.867, 7.723, 12.686], [5.732, 2.448, 11.16], [6.323, 8.333, 13.033], [0.232, 5.037, 10.448], [0.742, 6.039, 13.117], [1.71, 0.561, 5.264], [4.097, 3.204, 9.486], [8.624, 9.471, 16.622], [3.375, 7.465, 6.223], [9.518, 6.581, 5.644], [7.849, 0.154, 12.23], [7.717, 8.217, 6.319], [0.477, 4.874, 12.027], [3.365, 7.484, 7.848], [2.111, 4.739, 6.368], [9.336, 7.979, 16.279], [8.258, 4.146, 8.83], [6.875, 0.624, 7.379], [3.033, 4.495, 7.664], [9.944, 7.774, 7.933], [6.812, 9.431, 11.928], [9.833, 6.126, 13.896], [5.924, 9.937, 6.831], [8.842, 2.826, 8.078], [9.654, 9.218, 9.992], [4.935, 7.755, 5.767], [0.576, 4.932, 6.866], [10.242, 9.147, 5.738], [1.619, 8.472, 9.707], [9.223, 0.209, 9.501], [5.651, 2.711, 9.522], [5.98, 1.523, 8.371], [10.277, 1.559, 18.091], [2.788, 0.093, 13.095], [9.324, 4.272, 10.081], [10.448, 6.586, 10.105], [1.67, 0.915, 8.595], [10.326, 1.927, 6.108], [8.086, 10.448, 8.224], [1.693, 4.541, 9.833], [6.293, 8.983, 14.555], [4.137, 6.733, 17.81], [1.723, 3.449, 15.687], [1.567, 4.616, 23.731], [10.436, 2.913, 16.438], [8.572, 6.06, 22.201], [3.833, 3.888, 17.107], [6.244, 8.785, 17.802], [10.201, 7.562, 19.516], [6.934, 6.218, 18.069], [8.574, 1.14, 20.111], [6.815, 2.225, 21.725], [6.776, 2.321, 19.54], [1.56, 2.172, 23.668], [8.773, 4.183, 16.37], [3.316, 3.468, 23.307], [1.577, 6.901, 19.864], [6.817, 3.475, 23.311], [10.294, 4.205, 18.192], [5.07, 9.866, 23.728], [10.442, 2.807, 19.733], [10.314, 7.468, 21.71], [3.27, 2.644, 19.726], [8.392, 8.836, 19.662], [1.689, 3.76, 19.912], [3.078, 7.67, 13.542], [5.187, 5.012, 18.189], [6.82, 10.195, 21.914], [8.573, 9.872, 23.725], [3.456, 4.83, 15.311], [3.32, 4.939, 21.916], [1.513, 0.693, 16.264], [6.73, 7.647, 19.563], [10.317, 10.194, 21.904], [5.098, 1.046, 19.943], [3.315, 2.218, 21.72], [0.155, 9.401, 18.722], [5.07, 0.809, 22.205], [10.32, 8.721, 23.294], [1.568, 0.806, 22.193], [10.309, 2.222, 21.714], [8.464, 3.642, 19.759], [9.37, 1.523, 15.466], [8.661, 6.228, 19.979], [8.568, 2.18, 23.677], [5.07, 6.057, 22.204], [2.8, 9.478, 14.304], [3.321, 8.72, 23.298], [6.83, 7.473, 21.719], [3.324, 7.466, 21.715], [3.322, 10.191, 21.907], [5.064, 4.618, 23.736], [6.978, 0.84, 18.112], [1.529, 1.141, 20.063], [1.57, 7.424, 23.663], [2.926, 9.591, 11.807], [3.512, 7.624, 19.511], [8.785, 10.408, 18.501], [8.58, 7.429, 23.676], [6.819, 4.945, 21.922], [3.153, 9.367, 18.477], [8.568, 0.813, 22.199], [1.569, 6.052, 22.197], [1.652, 0.163, 18.206], [5.063, 2.175, 23.681], [5.657, 5.208, 16.027], [5.075, 7.425, 23.674], [8.569, 4.623, 23.732], [10.319, 4.939, 21.911], [5.1, 6.226, 20.069], [6.825, 8.722, 23.304], [10.315, 3.469, 23.303], [1.571, 9.866, 23.718], [7.007, 3.95, 15.711], [4.804, 0.246, 16.653], [5.124, 8.827, 19.947], [5.053, 3.601, 19.678], [0.188, 10.405, 14.635], [6.87, 3.689, 17.865], [7.45, 7.139, 12.998], [3.102, 1.6, 18.083], [3.387, 1.805, 16.013], [0.088, 8.389, 15.397], [8.503, 4.86, 18.337], [7.387, 0.415, 15.198], [5.779, 7.462, 16.177], [4.183, 5.81, 9.652], [6.314, 2.366, 15.211], [3.942, 6.846, 15.15], [1.437, 0.891, 13.225], [6.949, 1.245, 13.102], [7.528, 4.804, 14.15], [5.39, 2.308, 13.009], [4.309, 3.564, 14.025], [5.153, 10.23, 18.32]]}, "structure_after_r2SCAN": {"cell_angstrom": [10.5, 10.5, 29.0], "elements": "Si O Si O O O O O O Si O O O O Si Si O Si O Si O O O O Si O Si Si O O Si O O Si Si Si O O O Si O Si O O O Si Si Si Si O O O O O O O O O O O Si Si O O Si O O Si O O O O O O O Hf Hf O O Hf O O O Hf O O Hf O Hf O O Hf O Hf O O Hf Hf O O Hf O O Hf O O O O Hf Hf Hf O O O O O Hf O Hf O O O O O O O O Hf Hf O O O Hf Hf Hf O O O O O O Hf Hf O Ti O O O Lu O O O Lu O Ti Lu Lu O O O O O O Ti O Ti", "tags": "0001010000110101000111100111100111110110010100100001100100011101111000111121211111212121212121111122121121212222111221222221121112212212122212221111111111111111111111", "positions_angstrom": [[9.522, 5.212, 6.487], [1.116, 10.161, 7.697], [8.882, 2.516, 6.48], [8.977, 10.141, 13.248], [2.77, 6.05, 5.654], [1.591, 7.281, 12.308], [8.828, 3.955, 5.703], [6.67, 3.954, 9.053], [2.35, 8.626, 5.772], [1.227, 9.735, 6.108], [9.91, 6.938, 17.289], [8.29, 7.029, 15.253], [7.623, 1.512, 6.213], [4.292, 8.526, 9.869], [9.323, 7.994, 6.426], [3.227, 4.532, 9.228], [2.025, 3.406, 5.392], [4.542, 7.228, 8.937], [2.175, 1.933, 7.443], [2.918, 9.328, 10.164], [8.444, 0.832, 10.761], [0.158, 1.127, 9.312], [2.184, 5.671, 14.026], [5.944, 7.46, 8.119], [6.15, 8.318, 6.739], [4.212, 1.03, 13.352], [8.426, 6.21, 13.799], [0.083, 8.023, 9.413], [2.839, 0.354, 9.548], [8.635, 5.38, 7.854], [1.447, 2.0, 5.985], [5.027, 7.628, 12.438], [5.787, 2.442, 11.146], [6.47, 8.253, 12.788], [0.259, 5.01, 10.411], [0.957, 5.966, 12.992], [1.71, 0.561, 5.264], [4.117, 3.205, 9.493], [8.881, 9.36, 16.336], [3.375, 7.465, 6.223], [9.518, 6.581, 5.644], [7.927, 0.1, 12.124], [7.717, 8.217, 6.319], [0.622, 4.763, 11.964], [3.365, 7.484, 7.848], [2.111, 4.739, 6.368], [9.568, 7.875, 15.972], [8.258, 4.146, 8.83], [6.875, 0.624, 7.379], [3.033, 4.495, 7.664], [9.944, 7.774, 7.933], [6.927, 9.38, 11.713], [10.008, 6.147, 13.668], [5.924, 9.937, 6.831], [8.842, 2.826, 8.078], [9.67, 9.232, 9.985], [4.935, 7.755, 5.767], [0.576, 4.932, 6.866], [10.242, 9.147, 5.738], [1.627, 8.484, 9.698], [9.241, 0.219, 9.468], [5.667, 2.709, 9.511], [5.98, 1.523, 8.371], [10.652, 1.542, 17.796], [2.912, 0.049, 13.042], [9.33, 4.271, 10.078], [10.461, 6.575, 10.114], [1.67, 0.915, 8.595], [10.326, 1.927, 6.108], [8.086, 10.448, 8.224], [1.693, 4.524, 9.759], [6.446, 8.866, 14.318], [4.319, 6.557, 17.498], [2.02, 3.432, 15.557], [1.929, 4.592, 23.358], [10.685, 2.889, 16.133], [8.934, 6.037, 21.828], [4.095, 3.751, 17.113], [6.454, 8.797, 17.476], [10.523, 7.533, 19.159], [7.222, 6.246, 17.761], [8.904, 1.081, 19.76], [7.177, 2.202, 21.352], [7.198, 2.282, 19.156], [1.922, 2.149, 23.295], [9.062, 4.197, 16.064], [3.678, 3.444, 22.934], [1.895, 6.844, 19.534], [7.179, 3.451, 22.938], [10.639, 4.211, 17.857], [5.432, 9.843, 23.354], [10.84, 2.825, 19.393], [10.676, 7.444, 21.337], [3.68, 2.608, 19.284], [8.738, 8.821, 19.277], [2.1, 3.721, 19.513], [3.278, 7.628, 13.374], [5.537, 4.959, 17.988], [7.182, 10.171, 21.541], [8.935, 9.849, 23.352], [3.631, 4.841, 15.287], [3.682, 4.915, 21.542], [1.817, 0.728, 15.963], [7.043, 7.7, 19.207], [10.679, 10.17, 21.53], [5.53, 0.968, 19.538], [3.677, 2.194, 21.346], [0.52, 9.322, 18.313], [5.432, 0.786, 21.832], [10.682, 8.698, 22.92], [1.93, 0.783, 21.819], [10.671, 2.198, 21.34], [8.844, 3.618, 19.418], [9.566, 1.483, 15.299], [9.011, 6.199, 19.636], [8.93, 2.156, 23.304], [5.432, 6.034, 21.831], [2.959, 9.404, 14.206], [3.683, 8.697, 22.924], [7.192, 7.45, 21.346], [3.686, 7.443, 21.342], [3.684, 10.167, 21.534], [5.426, 4.595, 23.362], [7.51, 0.956, 17.593], [1.907, 1.129, 19.681], [1.932, 7.401, 23.29], [3.088, 9.572, 11.754], [3.8, 7.538, 19.155], [9.162, 10.414, 18.125], [8.942, 7.406, 23.302], [7.181, 4.922, 21.548], [3.445, 9.25, 18.063], [8.93, 0.79, 21.826], [1.931, 6.029, 21.824], [1.958, 0.143, 17.848], [5.425, 2.152, 23.308], [5.86, 5.111, 15.829], [5.437, 7.402, 23.3], [8.931, 4.6, 23.359], [10.681, 4.916, 21.538], [5.437, 6.232, 19.721], [7.187, 8.699, 22.93], [10.677, 3.446, 22.93], [1.933, 9.843, 23.345], [7.251, 3.927, 15.465], [5.289, 0.219, 16.242], [5.376, 8.816, 19.61], [5.471, 3.539, 19.469], [0.258, 10.358, 14.431], [7.21, 3.708, 17.574], [7.617, 7.079, 12.718], [3.668, 1.284, 17.789], [3.759, 1.772, 15.667], [0.324, 8.299, 15.106], [8.87, 4.877, 18.004], [7.343, 0.304, 15.224], [6.028, 7.382, 15.923], [4.178, 5.815, 9.655], [6.453, 2.391, 14.99], [4.198, 6.796, 14.923], [1.538, 0.82, 13.048], [6.985, 1.103, 13.044], [7.711, 4.759, 13.879], [5.53, 2.284, 12.98], [4.424, 3.536, 13.999], [5.211, 10.196, 18.031]]}, "run_times": ["melt and quench of 2 cells with the learned potential PET-MAD, 64 runs (166 atoms): 2,174 to 5,168 s each on 4 vCPUs (AMD EPYC, Intel Xeon).", "r²SCAN relaxation, 128 runs (166 atoms): 127 to 1,199 s each on 16 vCPUs (AMD EPYC, Intel Xeon).", "HSE06 single point, 3 runs (166 atoms): 508 to 997 s each on 16 vCPUs (AMD EPYC, Intel Xeon)."]}